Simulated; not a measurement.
{"formula": "WMoTe3Se", "space_group": "P-6m2", "property": "piezoelectric response", "method": {"name": "r²SCAN+rVV10, from the Berry phases and stresses of strained cells, the Born charges and the vibrations at Γ, at 0 K, with the response to a field in r²SCAN", "program": "dft", "known_error": "In our tests of r²SCAN on three crystals like wurtzite, d₃₃ was 2 to 20% from the measured one, and a soft crystal's coefficients, or those whose electrons' and atoms' parts largely cancel, can be much further off."}, "notes": ["The coefficients are the independent ones of one domain, in Voigt's notation, with x along a and y in the plane of a and b. e is for a held strain, and d for a free crystal. Both change sign in the inverted crystal.", "The remaining notes are on the crystal's structure and ground state.", "The ground state's two gaps alone don't show whether spin–orbit coupling has inverted the bands.", "With spin–orbit coupling a gap in r²SCAN+rVV10 is usually too narrow, unless the bands are inverted, so it needn't be nearer the real one than the gap without."], "caution": "Some of these results are doubtful; see the notes after them.", "structure": {"cell": {"a": 3.474, "c": 27.927}, "sites": [["W", "1a", 0, 0, 0], ["W", "1b", 0, 0, 0.5], ["Mo", "2h", "1/3", "2/3", 0.2433], ["Te", "2g", 0, 0, 0.1782], ["Te", "2g", 0, 0, 0.3085], ["Te", "2h", "1/3", "2/3", 0.4346], ["Se", "2h", "1/3", "2/3", 0.0576]], "relaxed_in": "r²SCAN+rVV10", "starting_structure": "a calculated one from the Alexandria database"}, "values": {"largest_longitudinal_e_C_per_m2": 0.12, "largest_longitudinal_d_pC_per_N": 1.0, "largest_shear_d_pC_per_N": 2.0, "size_of_hydrostatic_d_pC_per_N": 0.0, "largest_longitudinal_g_mV_m_per_N": 6.0, "largest_thickness_coupling_k2_percent": 0.1, "largest_shear_thickness_coupling_k2_percent": 0.1, "largest_clamped_film_e31f_C_per_m2": 0.14, "largest_harvesting_figure_GPa": 0.12, "e_C_per_m2": {"e22": 0.12}, "d_pC_per_N": {"d22": 1.0}, "elastic_constants_GPa": {"C11": 149, "C12": 32.4, "C13": 11.3, "C33": 45.1, "C44": 17.6}}, "ground_state": {"method": "r²SCAN+rVV10", "program": "dft", "energy_above_hull_meV_per_atom": 34, "magnetic_order": "none"}, "notes_on_the_results": {"notes": ["The longitudinal e is largest in size along the lattice's [1 −1 0], at +0.12 C/m². Of that, +0.04 comes from the electrons with the atoms held, and +0.08 from the atoms' shifts, to which the vibration at 241 cm⁻¹ (73% Mo and 27% Te, by kinetic energy) gives +0.16.", "A plate's most nearly longitudinal thickness vibration has a coupling k² of up to 0.1%, with the plate's normal along the lattice's [1 −1 0]. Along it, the static permittivity with the cell held is 18.9, and the stiffness against stretching is 149 GPa. A shear thickness vibration's k² is up to 0.1%, with the normal along a. Its motion is along (x, y, z) = (0.00, 1.00, 0.00), with an e of 0.12 C/m² in size and a stiffness at zero field of 58.4 GPa. The static permittivity along that normal is 18.9.", "In a film that its substrate holds in the plane, the transverse coefficient e₃₁,f, which is the charge on its faces for a stretch in the plane, is up to 0.14 C/m² in size, with the film's normal along the lattice's [1 −1 0]. With that normal, e₃₁,f is −0.14 C/m² for a stretch along (x, y, z) = (0.50, 0.87, 0.00), against −0.01 for one across that. Of the −0.14, −0.05 comes from the electrons with the atoms held, and −0.09 from the atoms' shifts, to which the vibration at 241 cm⁻¹ (73% Mo and 27% Te, by kinetic energy) gives −0.20. The harvesting figure e₃₁,f²/ε is up to 0.12 GPa, with the normal along the lattice's [1 −1 0], where the film's relative permittivity is 18.9.", "In size, the largest longitudinal d is 1.0 pC/N, along the lattice's [1 −1 0]. The largest voltage coefficient g of a plate with electrodes on its faces, which is d over the free crystal's permittivity, both along its normal, is 6.0 mV m/N, along the lattice's [1 −1 0]. The largest shear coefficient of any cut is 2.0 pC/N in size, with the field along a, and the shear in a plane that contains the field. The crystal isn't polar, so an equal pressure on all sides gives no polarisation.", "The lowest vibration at Γ, at 15 cm⁻¹, is too near zero to tell whether the crystal would distort.", "Spin–orbit coupling more than halves the gap in r²SCAN+rVV10, so these values, which leave it out, may be far off.", "The remaining notes are on the crystal's structure and ground state.", "In r²SCAN+rVV10, a gap as narrow as this crystal's is often half the real one, or less."]}, "run_times": {"this_property": ["r²SCAN+rVV10 finite-difference Γ-point phonons with their ground state (12 atoms, 242 k-points): 5.5 min on 16 vCPUs (Intel Xeon).", "r²SCAN DFPT permittivity and Born charges with their ground state (12 atoms, 242 k-points, 648-point k-mesh for the density and further k-points of its own for the field's response): 74 s on 16 vCPUs (AMD EPYC).", "r²SCAN+rVV10 single point with Berry-phase polarisation, 3 runs (12 atoms, 338 k-points): 71 to 76 s each on 4 vCPUs (Intel Xeon), summing to 3.6 min.", "r²SCAN+rVV10 single point with Berry-phase polarisation, 2 runs (12 atoms, 338 k-points): 17 to 56 s each on 16 vCPUs.", "Together these used 2.4 vCPU-hours."]}}